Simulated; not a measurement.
{"formula": "FeNiGe", "space_group": "P6_3/mmc", "property": "orbital make-up of the electronic states", "method": {"name": "r²SCAN, with Löwdin's projections of the states", "program": "our DFT code", "known_error": "In our tests on 61 crystals, our DFT code and VASP agreed within 0.05 eV on a centre and 1 point on a share nine times in ten, but another choice of orbitals often changes a share by 10 to 60% of itself, and typically moves a centre by 0.1 eV, or by 0.3 for an early metal's d and 0.7 for a metal's p."}, "notes": ["Our DFT code projects the states on free atoms' orbitals, made orthogonal by Löwdin's method, and our own script averages over energy, so counts and shares are approximate.", "A shell's centre is the mean energy of the middle 80% of its filled states, over all its element's atoms, and its marks are the means around their 10% and 90% points. Its count includes its share of the bonds, so a formally empty shell has one too.", "Energies are from the Fermi level, and states are counted down to −12 eV, or −17 for Ge 4s and Ge 4p. A shell may have gaps between its marks, so its centre is a mean and needn't be a level. Weight in a distant band can pull a mark far out, and the centre too.", "Densities of states are of both spins, and are converged to about 5%, except beside narrow peaks and in dips. Those at the Fermi level are averaged over about 0.1 eV, so beside a steep edge they take in its tail.", "The rest of the states lies in shells that aren't named, such as most elements' outer s, or in no orbital, as between the atoms. Most metals' empty p shells aren't projected on, so their neighbours' counts and shares take in part of that weight.", "The remaining notes are on the crystal's structure and ground state.", "r²SCAN puts the magnetic metals Cr, Fe and Co too low in energy beside many of their compounds, so one that has been made can seem unstable, most of all where that element is among its competing phases.", "r²SCAN can give a metal moments that are too large, or that the real one lacks, and can choose the wrong order."], "caution": "The crystal's structure or ground state is in some doubt; see the notes after the results.", "structure": {"cell": {"a": 4.069, "c": 5.074}, "sites": [["Fe", "2a", 0, 0, 0], ["Ni", "2c", "1/3", "2/3", 0.25], ["Ge", "2d", "1/3", "2/3", 0.75]], "relaxed_in": "r²SCAN", "starting_structure": "a calculated one from the Open Quantum Materials Database"}, "values": {"filled_shells": {"Fe 3d": {"electrons_per_atom": 6.7, "centre_eV": -2.96, "lower_mark_eV": -5.0, "upper_mark_eV": -0.8}, "Ni 3d": {"electrons_per_atom": 8.9, "centre_eV": -2.39, "lower_mark_eV": -4.4, "upper_mark_eV": -1.0}, "Ge 4s": {"electrons_per_atom": 1.5, "centre_eV": -10.02, "lower_mark_eV": -11.9, "upper_mark_eV": -5.1}, "Ge 4p": {"electrons_per_atom": 3.3, "centre_eV": -4.6, "lower_mark_eV": -7.4, "upper_mark_eV": -1.3}}, "states_at_the_fermi_level_per_eV_per_atom": 0.47, "mean_states_per_eV_per_atom_in_ranges_from_the_fermi_level": {"−1.5 to 0 eV": 0.78, "−0.3 to 0 eV": 0.61, "0 to 0.3 eV": 0.42, "0 to 1.5 eV": 0.58}, "shares_at_the_fermi_level_percent": {"Fe 3d": 53, "Ni 3d": 29, "Ge 4p": 12, "Ge 4s": 1, "the rest": 6}, "states_at_the_fermi_level_per_eV_per_atom_of_its_element": {"Fe 3d": 0.74, "Ni 3d": 0.4, "Ge 4s": 0.017, "Ge 4p": 0.16}}, "ground_state": {"method": "r²SCAN", "program": "our DFT code", "energy_above_hull_meV_per_atom": 52, "magnetic_order": "antiferromagnetic"}, "notes_on_the_results": {"notes": ["Within 1.5 eV of the Fermi level the density of states, per eV and atom and averaged over about 0.1 eV, is highest (1.59) at the lower end of that range. Within 1.5 eV of the Fermi level it is lowest (0.39) at +0.30 eV.", "The remaining notes are on the crystal's structure and ground state.", "In its magnetic order, a distortion strains the crystal by up to 2.1% and shifts atoms by up to 0.03 Å, which is averaged out in the structure that is given."]}, "run_times": {"this_property": ["Our DFT code, r²SCAN single point with density of states (24 atoms, 175 k-points, 1,040-point k-mesh for the density of states, spin-polarised): 72 s on 16 vCPUs (AMD EPYC)."]}}